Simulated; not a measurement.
{"formula": "LiYPaSe4", "space_group": "Imma", "property": "effective masses", "method": {"name": "r²SCAN+rVV10 without spin–orbit coupling or phonons, as the bare bands' conductivity masses, averaged over each edge's carriers at 300 K", "program": "The DFT code and BoltzTraP2 26.3.1", "known_error": "We have no test on magnets or on bands as narrow as its holes', whose masses depend strongly on the functional, and whose real carriers often hop as small polarons."}, "notes": ["A carrier's mass is the harmonic mean over directions.", "The distance to the next band is the least at one k-point, among the states within 0.1 eV of the edge.", "The moments are held in their order, which a real crystal may have lost at 300 K. Another order, even of nearly the same energy, can halve or double a heavy mass.", "Values are capped at 50 mₑ. A heavier mass is only rough, and the interpolation's noise can make it far too light.", "In reality an actinide's 5f bands are much changed by spin–orbit coupling and by correlation, which are left out, so the figures for any edge that is made of them are only a rough guide.", "The remaining notes are on the crystal's structure and ground state.", "Few compounds of Pa have been made, so a missing competing phase is likelier than usual.", "A partly filled 5f shell has several states in r²SCAN, and a calculation can end in one that is up to 0.1 eV per atom above the lowest, with another gap and another ranking of the magnetic orders.", "r²SCAN puts the filled 5f levels of protactinium too high and the empty ones too low, so the real gap may be much wider than r²SCAN's.", "With spin–orbit coupling a gap in r²SCAN+rVV10 is usually too narrow, so it needn't be nearer the real one than the gap without.", "r²SCAN+rVV10 can choose the wrong magnetic order, or give one to a crystal that really has none."], "caution": "Some of these results are doubtful; see the notes after them.", "structure": {"cell": {"a": 8.168, "b": 8.415, "c": 11.617}, "sites": [["Li", "4e", 0, 0.25, 0.6347], ["Y", "4c", 0.25, 0.25, 0.25], ["Pa", "4a", 0, 0, 0], ["Se", "8h", 0, 0.013, 0.2448], ["Se", "8i", 0.2406, 0.25, 0.003]], "relaxed_in": "r²SCAN+rVV10", "starting_structure": "a calculated one from the Alexandria database"}, "values": {"electron_mass_mₑ": 1.2, "electron_masses_by_direction_mₑ": {"along a": 0.96, "along c": 1.2, "along b": 1.5}, "electron_density_of_states_mass_mₑ": 1.6, "effective_density_of_conduction_states_at_300_K_per_cm3": 5e+19, "distance_to_the_next_conduction_band_of_its_spin_eV": 0.0, "hole_mass_mₑ": "over 50", "hole_masses_by_direction_mₑ": {"along c": "over 50", "along a": "over 50", "along b": "over 50"}, "hole_density_of_states_mass_mₑ": 23, "effective_density_of_valence_states_at_300_K_per_cm3": 2.8e+21, "distance_to_the_next_valence_band_of_its_spin_eV": 0.0}, "ground_state": {"method": "r²SCAN+rVV10", "program": "dft", "energy_above_hull_meV_per_atom": 45, "magnetic_order": "antiferromagnetic"}, "notes_on_the_results": {"notes": ["Holes: 130 mₑ along c, 280 along a and 570 along b, with a harmonic mean of 230. Their density-of-states mass, with all bands and valleys, is 22.9 mₑ. At the edge's own wavevector, the next band of its spin lies 0.03 eV lower. Among the states within 0.1 eV of the edge, that vertical distance falls to zero.", "The gap of these bands, 0.68 eV, is well under HSE06's, 1.98, so their edges may be other states than the real ones, or have other shapes.", "The magnetic cell is twice as large as the crystal's primitive cell. That folds the bands, so the next band can be the same one, brought from another wavevector.", "The remaining notes are on the crystal's structure and ground state.", "The ground state's moments on protactinium are the spins alone, without the orbital moments that spin–orbit coupling brings. The real moments on protactinium, and their order, may be quite different, or they may vanish.", "The ground state's band edges weren't searched for again with spin–orbit coupling, so its gap with that may be too wide."]}, "run_times": {"this_property": ["r²SCAN+rVV10 single point with band energies, 6 runs (28 atoms, 64 k-points, spin-polarised): from 71 s (bands at 14 k-points) to 7.9 min (bands at 320 k-points) on 16 vCPUs (Intel Xeon), summing to 25 min.", "BoltzTraP2, band interpolation and Boltzmann transport (28 atoms, 22 bands, 255 irreducible k-points): 8 s on 4 vCPUs (AMD EPYC).", "Together these used 6.7 vCPU-hours."]}}